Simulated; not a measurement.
{"formula": "PbFe12O19", "space_group": "P6_3/mmc", "property": "relaxed structure and ground state", "method": {"name": "r²SCAN+D4", "program": "dft", "in_general": "The crystal is relaxed with density functional theory in a plane-wave PAW code, using r²SCAN+D4, with spin. That is r²SCAN, a meta-GGA functional, with the D4 correction for dispersion forces. DFT starts from a learned potential's guess (PET-MAD or PET-OMat) where that lies near the starting structure, and from the starting structure too where the guess goes far. A few collinear magnetic orders are tried wherever a moment survives, and the relaxation keeps the starting symmetry unless such an order lowers it. All this is at 0 K, for perfectly ordered crystals, without zero-point energy, spin–orbit coupling or a Hubbard U. D4 adds an attraction between pairs of atoms, whose strength goes by their elements, their numbers of neighbours and their estimated charges, and a term for triples. For many elements the pairs' strength can change abruptly with the number of neighbours, which put steps of up to 40 meV per atom in the energies of their measured crystals as we scaled the cells. Such steps turned up with Be, Na, Mg, K, Ca, Cr, Mn, Fe, Co, Ni, Rb, Sr, Tc, Ru, Pd, In, Sn, Cs, Ba, Eu, Re, Os, Tl and Pb, though seldom with some of them. Smaller ones, of up to about 7 meV per atom, also turned up with some of the other elements, most often Mo and W.", "caveats": ["Spin–orbit coupling, which is left out, may narrow or close this gap. In our tests on 186 insulators with lead, pooled over methods from PBE and r²SCAN to hybrids and G₀W₀, it took 0.3 eV off the gap in the median, and up to 1.4."]}, "notes": ["The dispersion term of r²SCAN+D4 can change abruptly with an atom's number of neighbours. As we scaled measured crystals' cells, this put steps of up to 39 meV per atom in the energies of some with Fe, and of up to 13 meV per atom in the energies of some with Pb. We didn't check this crystal or its elements' references for such a step. One could make its cell and energy wrong."], "values": {"volume_Å3_per_atom": 10.71, "density_g_per_cm3": 5.72, "formation_energy_eV_per_atom": -1.699, "band_gap_eV": 0.94, "least_direct_gap_eV": 1.24, "magnetic_order": "ferrimagnetic", "net_spin_moment_μB_per_formula_unit": 20.0, "largest_atomic_spin_moment_μB": 3.82}, "structure": {"cell": {"a": 5.878, "c": 22.921}, "sites": [["Pb", "2c", "1/3", "2/3", 0.25], ["Fe", "2a", 0, 0, 0], ["Fe", "2b", 0, 0, 0.25], ["Fe", "4f", "1/3", "2/3", 0.5269], ["Fe", "4f", "1/3", "2/3", 0.691], ["Fe", "12k", 0.1689, 0.3378, 0.1094], ["O", "4e", 0, 0, 0.1526], ["O", "4f", "1/3", "2/3", 0.0553], ["O", "6h", 0.8179, 0.6358, 0.25], ["O", "12k", 0.1577, 0.3154, 0.5521], ["O", "12k", 0.4977, 0.9954, 0.1513]], "relaxed_in": "r²SCAN+D4", "starting_structure": "a calculated one from the Materials Project", "before_relaxation": {"space_group": "P6_3/mmc", "cell": {"a": 5.966, "c": 23.222}, "sites": [["Pb", "2c", "1/3", "2/3", 0.25], ["Fe", "2a", 0, 0, 0], ["Fe", "2b", 0, 0, 0.25], ["Fe", "4f", "1/3", "2/3", 0.5269], ["Fe", "4f", "1/3", "2/3", 0.6909], ["Fe", "12k", 0.1678, 0.3356, 0.1085], ["O", "4e", 0, 0, 0.1522], ["O", "4f", "1/3", "2/3", 0.0562], ["O", "6h", 0.8174, 0.6348, 0.25], ["O", "12k", 0.1518, 0.3036, 0.5505], ["O", "12k", 0.4976, 0.9952, 0.1498]]}}, "notes_on_the_results": {"notes": ["Relaxed PbFe₁₂O₁₉: space group P6_3/mmc, 64 atoms in the primitive cell, 10.71 Å³ per atom, 5.72 g/cm³", "Neighbours: Pb has 12 O (6 at 2.81 and 6 at 2.94 Å) [PbO₁₂ anticuboctahedron]. Fe1 and Fe4 have 6 O at 1.95 to 2.05 Å [FeO₆ octahedron, angles 81 to 100°]. Fe2 has 5 O (3 at 1.85 and 2 at 2.23 Å) [FeO₅ trigonal bipyramid]. Fe3 has 4 O at 1.88 Å [FeO₄ tetrahedron]. Fe5 has 6 O at 1.93 to 2.12 Å [FeO₆ octahedron, angles 82 to 97°]. O1 has 4 Fe (3 at 1.98 and 1 at 2.23 Å). O2 and O4 have 4 Fe at 1.88 to 2.12 Å. O3 has 3 Fe (1 at 1.85 and 2 at 2.05 Å) and 2 Pb at 2.94 Å. O5 has 3 Fe (2 at 1.93 and 1 at 1.95 Å) and 1 Pb at 2.81 Å. The shortest Fe–Fe distance is 2.71 Å and Pb–Fe 3.39 Å.", "Formation energy: −1.699 eV per atom, from fcc Pb (space group Fm-3m), ferromagnetic bcc Fe (space group Im-3m) and O₂ molecules.", "Magnetism: ferrimagnetic, with a net moment of 20.00 μB per formula unit (μ₀M = 0.680 T). Spins are parallel out to 3.04 Å, and opposed in all of the Fe1–Fe3 pairs at 3.45 Å and in all of the Fe4–Fe5 pairs at 3.48 Å. The moments within atomic spheres, whose radii are about 0.4 of each atom's shortest bond and so grow with it, are Fe1 3.82, Fe2 3.57, Fe3 −3.55, Fe4 −3.67, Fe5 3.77, O1 0.42, O2 0.11, O3 0.04, O4 0.09, O5 0.20 μB.", "This is the lowest state found from 87 collinear starts. On the structure relaxed from parallel spins, rougher runs with fewer k-points give the states these energies in meV per Fe, by the share of pairs that are opposed: this order (none of Fe4–Fe4 at 2.73 Å, none of Fe1–Fe5 at 3.06 Å, all of Fe1–Fe3 at 3.48 Å, all of Fe4–Fe5 at 3.51 Å, none of Fe2–Fe5 at 3.67 Å and all of Fe2–Fe4 at 3.69 Å), −334; all of Fe4–Fe4 at 2.73 Å, none of Fe1–Fe5 at 3.06 Å, all of Fe1–Fe3 at 3.48 Å, all of Fe4–Fe5 at 3.51 Å, half of Fe2–Fe5 at 3.67 Å and half of Fe2–Fe4 at 3.69 Å, −311; half of Fe4–Fe4 at 2.73 Å, 1/4 of Fe1–Fe5 at 3.06 Å, 3/4 of Fe1–Fe3 at 3.48 Å, all of Fe4–Fe5 at 3.51 Å, 1/4 of Fe2–Fe5 at 3.67 Å and 3/4 of Fe2–Fe4 at 3.69 Å, −294; parallel, 0. With each relaxed and with the full k-points, this state lies 356 meV per Fe below parallel spins. The list leaves out further states, from −293 up.", "Band gap (r²SCAN+D4): 0.94 eV, from the top of the valence bands at a point near k = (0.07, 0, 0) in the majority spin to the bottom of the conduction bands at Γ in the other. At their nearest, the two edges' k-points lie 0.08 Å⁻¹ apart. The least direct gap within one spin is 1.24 eV, at Γ. Spin–orbit coupling, which is left out, may narrow or close this gap. In our tests on 186 insulators with lead, pooled over methods from PBE and r²SCAN to hybrids and G₀W₀, it took 0.3 eV off the gap in the median, and up to 1.4. Here k is in the reciprocal axes of the conventional cell."]}, "run_times": {"this_calculation": ["The learned potential PET-OMat, first guess at the structure, which DFT may not use (64 atoms): 9 s on 4 vCPUs (Intel Xeon).", "r²SCAN+D4 single point, 89 runs: from 12 s (64 atoms, 50 k-points, light settings) to 2.3 min (64 atoms, 50 k-points, spin-polarised, light settings) on 16 vCPUs, summing to 74 min.", "r²SCAN+D4 relaxation, 5 runs (64 atoms, spin-polarised): from 57 s (98 k-points, 3 steps) to 2.4 min (50 k-points, 9 steps) on 16 vCPUs, summing to 8.1 min.", "r²SCAN+D4 single point with band energies, 3 runs (64 atoms, 98 k-points, spin-polarised): from 63 s (bands at 13 k-points) to 92 s (bands at 46 k-points) on 16 vCPUs, summing to 3.8 min.", "Together these used 23 vCPU-hours."]}}